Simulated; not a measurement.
{"series": "The ions of RuOₙI2, in the gas", "what_changes": "the number of O ligands, n", "about": "These values are gathered from the members' own records, and the series may have further members that aren't given here. A pair of members is compared in the methods that have both. The methods disagree on it if two put it in opposite orders, each by more than any stated margin, and it's otherwise too close to tell if one is within that margin. Signs are counted likewise. A percentage is null where the mean size is within the margin. Agreement between methods doesn't show that they're right.", "quantities": [{"quantity": "the vertical ionisation energy, in eV", "methods_and_checks": ["Single points in PySCF, in a triple-zeta basis with diffuse functions (quadruple zeta for CCSD(T)), on ωB97X-D3(BJ) structures, with a shared spin–orbit shift and, unless the value is vertical, zero-point energy. A member may never have been made. The check that follows covers only the members that are marked as within it. On 24 measured vertical ionisation energies of transition metals' compounds (d⁰ and d¹⁰ halides and oxides, metallocenes and two carbonyls), ωB97M-V is off by a mean of 0.22 eV (2.3%), which passes the limit of 5% that was set beforehand, as do its trends."], "members": [{"member": "RuI2", "note": "ωB97M-V is 0.38 eV from CCSD(T) for this value, so the main value is unsure.", "ωB97M-V": 9.29, "PBE0-D3(BJ)": 8.84, "r²SCAN-D4": 8.64, "B2GP-PLYP-D3(BJ)": 8.76, "CCSD(T)": 8.91}, {"member": "RuOI2", "note": "The methods disagree on the spin of RuOI2: the triplet is lower in r²SCAN-D4, by up to 0.02 eV. The relaxed RuOI2 is taken as the singlet in every method. In the reference determinant of B2GP-PLYP-D3(BJ), RuOI2⁺ at the neutral's structure is a mixture of spins (⟨S²⟩ is 0.91, against 0.75 for a pure doublet), which makes B2GP-PLYP-D3(BJ) less sure.", "ωB97M-V": 9.04, "PBE0-D3(BJ)": 8.75, "r²SCAN-D4": 8.47, "B2GP-PLYP-D3(BJ)": 8.57, "CCSD(T)": 8.73}, {"member": "RuO2I2", "note": "The double hybrid lies 0.68 eV outside the other functionals' range for this value. Either side may be wrong, as where one determinant describes a species badly. In the reference determinant of B2GP-PLYP-D3(BJ), RuO2I2⁺ at the neutral's structure is a mixture of spins (⟨S²⟩ is 1.26, against 0.75 for a pure doublet), which makes B2GP-PLYP-D3(BJ) less sure.", "ωB97M-V": 9.53, "PBE0-D3(BJ)": 9.36, "r²SCAN-D4": 8.96, "B2GP-PLYP-D3(BJ)": 10.21, "CCSD(T)": 9.46}], "agreement": {"margin": 0.05, "all methods": {"on_each_member's_sign": {"agree": 3, "disagree": 0}, "on_each_pair's_order": {"agree": 3, "disagree": 0}}, "PBE0-D3(BJ) against ωB97M-V": {"on_each_member's_sign": {"agree": 3, "disagree": 0}, "on_each_pair's_order": {"agree": 3, "disagree": 0}, "mean_difference": -0.303, "mean_absolute_difference_as_percent_of_the_mean_size": 3.3, "mean_absolute_difference_in_changes_between_members_as_percent_of_their_mean_size": 57.1}, "r²SCAN-D4 against ωB97M-V": {"on_each_member's_sign": {"agree": 3, "disagree": 0}, "on_each_pair's_order": {"agree": 3, "disagree": 0}, "mean_difference": -0.597, "mean_absolute_difference_as_percent_of_the_mean_size": 6.4, "mean_absolute_difference_in_changes_between_members_as_percent_of_their_mean_size": 16.3}, "B2GP-PLYP-D3(BJ) against ωB97M-V": {"on_each_member's_sign": {"agree": 3, "disagree": 0}, "on_each_pair's_order": {"agree": 3, "disagree": 0}, "mean_difference": -0.107, "mean_absolute_difference_as_percent_of_the_mean_size": 6.0, "mean_absolute_difference_in_changes_between_members_as_percent_of_their_mean_size": 246.9}, "CCSD(T) against ωB97M-V": {"on_each_member's_sign": {"agree": 3, "disagree": 0}, "on_each_pair's_order": {"agree": 3, "disagree": 0}, "mean_difference": -0.253, "mean_absolute_difference_as_percent_of_the_mean_size": 2.7, "mean_absolute_difference_in_changes_between_members_as_percent_of_their_mean_size": 63.3}}}, {"quantity": "the adiabatic ionisation energy, in eV", "methods_and_checks": ["Single points in PySCF, in a triple-zeta basis with diffuse functions (quadruple zeta for CCSD(T)), on ωB97X-D3(BJ) structures, with a shared spin–orbit shift and, unless the value is vertical, zero-point energy. A member may never have been made. Each ion has the lowest form that any start reached. Other isomers weren't searched for, and may lie lower. The check that follows covers only the members that are marked as within it. On 23 measured adiabatic ionisation energies of transition metals' compounds (small oxides, carbonyls, Cp compounds and three monofluorides), ωB97M-V is off by a mean of 0.22 eV (2.9%), which passes the limit of 5% that was set beforehand, as do its trends."], "members": [{"member": "RuI2", "note": "The methods disagree on the spin of RuI2⁺: the quartet is lower in ωB97M-V, by up to 0.16 eV. The relaxed RuI2⁺ is taken as the sextet in every method.", "ωB97M-V": 9.08, "PBE0-D3(BJ)": 8.73, "r²SCAN-D4": 8.5, "B2GP-PLYP-D3(BJ)": 8.59, "CCSD(T)": 8.74}, {"member": "RuOI2", "note": "The methods disagree on the spin of RuOI2: the triplet is lower in r²SCAN-D4, by up to 0.02 eV. The relaxed RuOI2 is taken as the singlet in every method.", "ωB97M-V": 9.05, "PBE0-D3(BJ)": 8.78, "r²SCAN-D4": 8.53, "B2GP-PLYP-D3(BJ)": 8.56, "CCSD(T)": 8.78}, {"member": "RuO2I2", "note": "RuO2I2⁺ has 1 new I–I contact at a bonding distance (2.94 Å). So this value isn't comparable with an intact ion's.", "ωB97M-V": 9.3, "PBE0-D3(BJ)": 9.16, "r²SCAN-D4": 9.14, "B2GP-PLYP-D3(BJ)": 9.2, "CCSD(T)": 9.24}], "agreement": {"margin": 0.05, "all methods": {"on_each_member's_sign": {"agree": 3, "disagree": 0}, "on_each_pair's_order": {"agree": 2, "disagree": 0, "too_close_to_tell": 1}}, "PBE0-D3(BJ) against ωB97M-V": {"on_each_member's_sign": {"agree": 3, "disagree": 0}, "on_each_pair's_order": {"agree": 2, "disagree": 0, "too_close_to_tell": 1}, "mean_difference": -0.253, "mean_absolute_difference_as_percent_of_the_mean_size": 2.8, "mean_absolute_difference_in_changes_between_members_as_percent_of_their_mean_size": 84.0}, "r²SCAN-D4 against ωB97M-V": {"on_each_member's_sign": {"agree": 3, "disagree": 0}, "on_each_pair's_order": {"agree": 2, "disagree": 0, "too_close_to_tell": 1}, "mean_difference": -0.42, "mean_absolute_difference_as_percent_of_the_mean_size": 4.6, "mean_absolute_difference_in_changes_between_members_as_percent_of_their_mean_size": 168.0}, "B2GP-PLYP-D3(BJ) against ωB97M-V": {"on_each_member's_sign": {"agree": 3, "disagree": 0}, "on_each_pair's_order": {"agree": 2, "disagree": 0, "too_close_to_tell": 1}, "mean_difference": -0.36, "mean_absolute_difference_as_percent_of_the_mean_size": 3.9, "mean_absolute_difference_in_changes_between_members_as_percent_of_their_mean_size": 156.0}, "CCSD(T) against ωB97M-V": {"on_each_member's_sign": {"agree": 3, "disagree": 0}, "on_each_pair's_order": {"agree": 2, "disagree": 0, "too_close_to_tell": 1}, "mean_difference": -0.223, "mean_absolute_difference_as_percent_of_the_mean_size": 2.4, "mean_absolute_difference_in_changes_between_members_as_percent_of_their_mean_size": 112.0}}}, {"quantity": "the adiabatic electron affinity, in eV", "methods_and_checks": ["Single points in PySCF, in a triple-zeta basis with diffuse functions (quadruple zeta for CCSD(T)), on ωB97X-D3(BJ) structures, with a shared spin–orbit shift and, unless the value is vertical, zero-point energy. A member may never have been made. Each ion has the lowest form that any start reached. Other isomers weren't searched for, and may lie lower. The check that follows covers only the members that are marked as within it. On 36 measured adiabatic electron affinities of transition metals' compounds (mostly oxides and carbonyls, with only two halides), ωB97M-V is off by a mean of 0.20 eV (9.8%), which passes the limit of 12% that was set beforehand, as do its trends."], "members": [{"member": "RuI2", "ωB97M-V": 3.15, "PBE0-D3(BJ)": 2.8, "r²SCAN-D4": 2.73, "B2GP-PLYP-D3(BJ)": 2.98, "CCSD(T)": 2.98}, {"member": "RuOI2", "note": "The methods disagree on the spin of RuOI2: the triplet is lower in r²SCAN-D4, by up to 0.02 eV. The relaxed RuOI2 is taken as the singlet in every method.", "ωB97M-V": 3.31, "PBE0-D3(BJ)": 3.08, "r²SCAN-D4": 2.89, "B2GP-PLYP-D3(BJ)": 2.83, "CCSD(T)": 3.03}, {"member": "RuO2I2", "ωB97M-V": 3.46, "PBE0-D3(BJ)": 3.31, "r²SCAN-D4": 3.17, "B2GP-PLYP-D3(BJ)": 2.73, "CCSD(T)": 3.12}], "agreement": {"margin": 0.05, "all methods": {"on_each_member's_sign": {"agree": 3, "disagree": 0}, "on_each_pair's_order": {"agree": 0, "disagree": 3}}, "PBE0-D3(BJ) against ωB97M-V": {"on_each_member's_sign": {"agree": 3, "disagree": 0}, "on_each_pair's_order": {"agree": 3, "disagree": 0}, "mean_difference": -0.243, "mean_absolute_difference_as_percent_of_the_mean_size": 7.4, "mean_absolute_difference_in_changes_between_members_as_percent_of_their_mean_size": 64.5}, "r²SCAN-D4 against ωB97M-V": {"on_each_member's_sign": {"agree": 3, "disagree": 0}, "on_each_pair's_order": {"agree": 3, "disagree": 0}, "mean_difference": -0.377, "mean_absolute_difference_as_percent_of_the_mean_size": 11.4, "mean_absolute_difference_in_changes_between_members_as_percent_of_their_mean_size": 41.9}, "B2GP-PLYP-D3(BJ) against ωB97M-V": {"on_each_member's_sign": {"agree": 3, "disagree": 0}, "on_each_pair's_order": {"agree": 0, "disagree": 3}, "mean_difference": -0.46, "mean_absolute_difference_as_percent_of_the_mean_size": 13.9, "mean_absolute_difference_in_changes_between_members_as_percent_of_their_mean_size": 180.6}, "CCSD(T) against ωB97M-V": {"on_each_member's_sign": {"agree": 3, "disagree": 0}, "on_each_pair's_order": {"agree": 2, "disagree": 0, "too_close_to_tell": 1}, "mean_difference": -0.263, "mean_absolute_difference_as_percent_of_the_mean_size": 8.0, "mean_absolute_difference_in_changes_between_members_as_percent_of_their_mean_size": 54.8}}}, {"quantity": "the peak of the total cross section for ionisation by electrons, in Å²", "methods_and_checks": ["The binary-encounter-Bethe (BEB) model, on PySCF's Hartree–Fock orbitals with its threshold moved to DFT's ionisation energy, or on G₀W₀'s levels from ωB97X-D3(BJ). Both have core potentials beyond Ne. On 1 measured peak cross section of a transition metal's compound, BEB on Hartree–Fock's levels is off by 0.30 Å² (2.0%), but that is too few to judge."], "members": [{"member": "RuI2", "BEB on Hartree–Fock's levels": 14.9, "BEB on G₀W₀'s levels": 16.9}, {"member": "RuOI2", "note": "The methods disagree on the spin of RuOI2: the triplet is lower in r²SCAN-D4, by up to 0.02 eV. The relaxed RuOI2 is taken as the singlet in every method.", "BEB on Hartree–Fock's levels": 15.1, "BEB on G₀W₀'s levels": 17.4}, {"member": "RuO2I2", "BEB on Hartree–Fock's levels": 15.4, "BEB on G₀W₀'s levels": 18.0}], "agreement": {"BEB on G₀W₀'s levels against BEB on Hartree–Fock's levels": {"on_each_member's_sign": {"agree": 3, "disagree": 0}, "on_each_pair's_order": {"agree": 3, "disagree": 0}, "mean_difference": 2.3, "mean_absolute_difference_as_percent_of_the_mean_size": 15.2, "mean_absolute_difference_in_changes_between_members_as_percent_of_their_mean_size": 120.0}}}, {"quantity": "the mean static electronic polarisability, in Å³", "methods_and_checks": ["ωB97M-V without its VV10 term, in PySCF, with all electrons in x2c-TZVPPall and diffuse functions. The polarisability is the electronic part alone, from the dipole in small static fields. The check that follows covers only the members that are marked as within it. On 16 measured polarisabilities (of hydrides, halides, three metallocenes and OsO4), ωB97M-V is off by a mean of 0.31 Å³ (3.6%), which passes the limit of 6% that was set beforehand, as do its trends."], "members": [{"member": "RuI2", "ωB97M-V": 17.8}, {"member": "RuOI2", "note": "The methods disagree on the spin of RuOI2: the triplet is lower in r²SCAN-D4, by up to 0.02 eV. The relaxed RuOI2 is taken as the singlet in every method.", "ωB97M-V": 17.4}, {"member": "RuO2I2", "ωB97M-V": 16.6}]}]}